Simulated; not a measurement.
{"series": "Ions by the loss of EtCp from Ru(EtCp)Me(CO)ₙ, in the gas", "what_changes": "the number of CO ligands, n", "about": "These values are gathered from the members' own records, and the series may have further members that aren't given here. A pair of members is compared in the methods that have both. The methods disagree on it if two put it in opposite orders, each by more than any stated margin, and it's otherwise too close to tell if one is within that margin. Signs are counted likewise. A percentage is null where the mean size is within the margin. Agreement between methods doesn't show that they're right.", "quantities": [{"quantity": "the threshold at 0 K of dissociative attachment, with the electron on what is lost, in eV", "methods_and_checks": ["A threshold is the least energy that an electron has to bring for the parts at rest, with no barrier or resonance calculated, and a negative one means that the step gives out energy. Single points in PySCF, in a triple-zeta basis with diffuse functions (quadruple zeta for CCSD(T)), on ωB97X-D3(BJ) structures, with a shared spin–orbit shift and, unless the value is vertical, zero-point energy. A member may never have been made. Each ion has the lowest form that any start reached. Other isomers weren't searched for, and may lie lower. Thresholds of attachment aren't checked against measurements."], "members": [{"member": "e⁻ + Ru(EtCp)Me → RuMe + EtCp⁻", "ωB97M-V": 2.23, "PBE0-D3(BJ)": 2.14, "r²SCAN-D4": 2.23, "B2GP-PLYP-D3(BJ)": 2.51}, {"member": "e⁻ + Ru(EtCp)Me(CO) → RuMe(CO) + EtCp⁻", "ωB97M-V": 2.16, "PBE0-D3(BJ)": 2.06, "r²SCAN-D4": 2.07, "B2GP-PLYP-D3(BJ)": 2.37}, {"member": "e⁻ + Ru(EtCp)Me(CO)2 → RuMe(CO)2 + EtCp⁻", "ωB97M-V": 2.55, "PBE0-D3(BJ)": 2.49, "r²SCAN-D4": 2.46, "B2GP-PLYP-D3(BJ)": 2.93}], "agreement": {"margin": 0.05, "all methods": {"on_each_member's_sign": {"agree": 3, "disagree": 0}, "on_each_pair's_order": {"agree": 3, "disagree": 0}}, "PBE0-D3(BJ) against ωB97M-V": {"on_each_member's_sign": {"agree": 3, "disagree": 0}, "on_each_pair's_order": {"agree": 3, "disagree": 0}, "mean_difference": -0.0833, "mean_absolute_difference_as_percent_of_the_mean_size": 3.6, "mean_absolute_difference_in_changes_between_members_as_percent_of_their_mean_size": 10.3}, "r²SCAN-D4 against ωB97M-V": {"on_each_member's_sign": {"agree": 3, "disagree": 0}, "on_each_pair's_order": {"agree": 3, "disagree": 0}, "mean_difference": -0.06, "mean_absolute_difference_as_percent_of_the_mean_size": 2.6, "mean_absolute_difference_in_changes_between_members_as_percent_of_their_mean_size": 23.1}, "B2GP-PLYP-D3(BJ) against ωB97M-V": {"on_each_member's_sign": {"agree": 3, "disagree": 0}, "on_each_pair's_order": {"agree": 3, "disagree": 0}, "mean_difference": 0.29, "mean_absolute_difference_as_percent_of_the_mean_size": 12.5, "mean_absolute_difference_in_changes_between_members_as_percent_of_their_mean_size": 43.6}}}, {"quantity": "the threshold at 0 K of dissociative ionisation, in eV", "methods_and_checks": ["A threshold is the least energy that an electron has to bring for the parts at rest, with no barrier or resonance calculated, and a negative one means that the step gives out energy. Single points in PySCF, in a triple-zeta basis with diffuse functions (quadruple zeta for CCSD(T)), on ωB97X-D3(BJ) structures, with a shared spin–orbit shift and, unless the value is vertical, zero-point energy. A member may never have been made. Each ion has the lowest form that any start reached. Other isomers weren't searched for, and may lie lower. The check that follows covers only the members that are marked as within it. On 16 measured thresholds of dissociative ionisation (of halomethanes, three hydrides and three carbonyls), ωB97M-V is off by a mean of 0.25 eV (2.1%), which passes the limit of 3% that was set beforehand, as do its trends."], "members": [{"member": "e⁻ + Ru(EtCp)Me → RuMe⁺ + EtCp + 2 e⁻", "note": "The triplet of RuMe⁺ lies too close to its quintet to be sure of its spin.", "ωB97M-V": 11.4, "PBE0-D3(BJ)": 11.21, "r²SCAN-D4": 11.26, "B2GP-PLYP-D3(BJ)": 11.69}, {"member": "e⁻ + Ru(EtCp)Me(CO) → RuMe(CO)⁺ + EtCp + 2 e⁻", "ωB97M-V": 11.23, "PBE0-D3(BJ)": 11.15, "r²SCAN-D4": 11.2, "B2GP-PLYP-D3(BJ)": 11.75}, {"member": "e⁻ + Ru(EtCp)Me(CO)2 → RuMe(CO)2⁺ + EtCp + 2 e⁻", "ωB97M-V": 11.35, "PBE0-D3(BJ)": 11.3, "r²SCAN-D4": 11.25, "B2GP-PLYP-D3(BJ)": 11.82}], "agreement": {"margin": 0.05, "all methods": {"on_each_member's_sign": {"agree": 3, "disagree": 0}, "on_each_pair's_order": {"agree": 0, "disagree": 1, "too_close_to_tell": 2}}, "PBE0-D3(BJ) against ωB97M-V": {"on_each_member's_sign": {"agree": 3, "disagree": 0}, "on_each_pair's_order": {"agree": 2, "disagree": 0, "too_close_to_tell": 1}, "mean_difference": -0.107, "mean_absolute_difference_as_percent_of_the_mean_size": 0.9, "mean_absolute_difference_in_changes_between_members_as_percent_of_their_mean_size": 82.4}, "r²SCAN-D4 against ωB97M-V": {"on_each_member's_sign": {"agree": 3, "disagree": 0}, "on_each_pair's_order": {"agree": 1, "disagree": 0, "too_close_to_tell": 2}, "mean_difference": -0.09, "mean_absolute_difference_as_percent_of_the_mean_size": 0.8, "mean_absolute_difference_in_changes_between_members_as_percent_of_their_mean_size": 64.7}, "B2GP-PLYP-D3(BJ) against ωB97M-V": {"on_each_member's_sign": {"agree": 3, "disagree": 0}, "on_each_pair's_order": {"agree": 1, "disagree": 1, "too_close_to_tell": 1}, "mean_difference": 0.427, "mean_absolute_difference_as_percent_of_the_mean_size": 3.8, "mean_absolute_difference_in_changes_between_members_as_percent_of_their_mean_size": 135.3}}}, {"quantity": "the threshold at 0 K of dissociative attachment, with the electron on what remains, in eV", "methods_and_checks": ["A threshold is the least energy that an electron has to bring for the parts at rest, with no barrier or resonance calculated, and a negative one means that the step gives out energy. Single points in PySCF, in a triple-zeta basis with diffuse functions (quadruple zeta for CCSD(T)), on ωB97X-D3(BJ) structures, with a shared spin–orbit shift and, unless the value is vertical, zero-point energy. A member may never have been made. Each ion has the lowest form that any start reached. Other isomers weren't searched for, and may lie lower. Thresholds of attachment aren't checked against measurements."], "members": [{"member": "e⁻ + Ru(EtCp)Me → RuMe⁻ + EtCp", "note": "In ωB97M-V, RuMe⁻ is a mixture of spins (⟨S²⟩ is 2.24, against 2.00 for a pure triplet), and no energy is corrected for that.", "ωB97M-V": 3.2, "PBE0-D3(BJ)": 3.1, "r²SCAN-D4": 3.02, "B2GP-PLYP-D3(BJ)": 3.66}, {"member": "e⁻ + Ru(EtCp)Me(CO) → RuMe(CO)⁻ + EtCp", "note": "The methods disagree on the spin of RuMe(CO)⁻: the singlet is lower in B2GP-PLYP-D3(BJ), by up to 0.23 eV. The relaxed RuMe(CO)⁻ is taken as the triplet in every method.", "ωB97M-V": 2.7, "PBE0-D3(BJ)": 2.52, "r²SCAN-D4": 2.49, "B2GP-PLYP-D3(BJ)": 2.88}, {"member": "e⁻ + Ru(EtCp)Me(CO)2 → RuMe(CO)2⁻ + EtCp", "ωB97M-V": 2.46, "PBE0-D3(BJ)": 2.23, "r²SCAN-D4": 2.06, "B2GP-PLYP-D3(BJ)": 2.26}], "agreement": {"margin": 0.05, "all methods": {"on_each_member's_sign": {"agree": 3, "disagree": 0}, "on_each_pair's_order": {"agree": 3, "disagree": 0}}, "PBE0-D3(BJ) against ωB97M-V": {"on_each_member's_sign": {"agree": 3, "disagree": 0}, "on_each_pair's_order": {"agree": 3, "disagree": 0}, "mean_difference": -0.17, "mean_absolute_difference_as_percent_of_the_mean_size": 6.1, "mean_absolute_difference_in_changes_between_members_as_percent_of_their_mean_size": 17.6}, "r²SCAN-D4 against ωB97M-V": {"on_each_member's_sign": {"agree": 3, "disagree": 0}, "on_each_pair's_order": {"agree": 3, "disagree": 0}, "mean_difference": -0.263, "mean_absolute_difference_as_percent_of_the_mean_size": 9.4, "mean_absolute_difference_in_changes_between_members_as_percent_of_their_mean_size": 29.7}, "B2GP-PLYP-D3(BJ) against ωB97M-V": {"on_each_member's_sign": {"agree": 3, "disagree": 0}, "on_each_pair's_order": {"agree": 3, "disagree": 0}, "mean_difference": 0.147, "mean_absolute_difference_as_percent_of_the_mean_size": 10.0, "mean_absolute_difference_in_changes_between_members_as_percent_of_their_mean_size": 89.2}}}]}